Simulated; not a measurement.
{"material": "amorphous Al₈₂Si₁₈ oxide", "family": "amorphous high-κ oxides", "design": {"base": "Al", "second": "Si", "second_percent": 18, "third": null, "third_percent": 0, "fourth": null, "fourth_percent": 0, "nitrogen": 0}, "nominal_atomic_percent": {"Al": 31.66, "O": 61.39, "Si": 6.95}, "method": "One cell of this glass, which learned potentials quenched from the melt and DFT then relaxed. One cell's values scatter about the glass's. Springs kept the hot anions from pairing. So fast a quench leaves more disorder than a real glass has, and the composition may really crystallise or unmix. VASP then calculated the cells in r²SCAN+rVV10 at one k-point, without spin. A cell counts as relaxed if no force is over 0.15 eV/Å. A learned potential proposes how the ions follow a strain or a field, and directions in which it slides are pinned. That can leave one cell's modulus a fifth too high. The moduli are Voigt's averages, an upper bound. Neighbours are counted within 1.32 times the cation's usual distance to its three nearest anions, and their means are over the cations. The mean bond length averages each kind of bond's median. The formation energy is from the elements' crystals and molecules, whose runs had their own cutoff and k-meshes, with no correction. The electrons' responses are plain r²SCAN's. The spectrum is of independent electrons on a finer mesh, with the empty bands raised by HSE06's shift. Tauc's line is fitted where α is 30,000 to 200,000 per cm, and no gap is given where it ends well below the cells' lowest transitions. The index is at 633 nm, from ε∞ in a finite field, with that spectrum's dispersion.", "check_against_measurements": {"summary": "Against measurements on dense films and bulk glasses of oxides and oxynitrides, this method's mean error, and its root-mean-square error in a change, were: density 1% low and 5% (45 cases); Young's modulus 18% low and 21% (29 cases); index 1% high and 3% (34 cases); dielectric constant κ 3% low and 37% (76 cases); Tauc gap 13% low and 23% (31 cases, and 1 with no value). Over amorphous materials of all sorts, they were 1% high and 2% for 50 bond lengths, and 1% high and 13% for 53 coordination numbers. No formation energy or thermal conductivity was compared.", "properties": {"density": {"bar": "met", "least_change_taken_as_resolved": "12%"}, "Young's modulus": {"bar": "missed, with an error in a change of 21% (23% among films), against a bar of 11% and 64% for predicting no change", "least_change_taken_as_resolved": "26%"}, "refractive index": {"bar": "missed, with an error in a change of 4.1% among films, against a bar of 3.5% and 19% for predicting no change", "least_change_taken_as_resolved": "7%"}, "dielectric constant κ": {"bar": "missed, with an error in a change of 37% (45% among films), against a bar of 15% and 90% for predicting no change", "least_change_taken_as_resolved": "57%"}, "Tauc gap": {"bar": "missed, with an error in a change of 23%, against a bar of 9% and 39% for predicting no change", "least_change_taken_as_resolved": "26%"}, "mean bond length": {"bar": "missed, with an error in a change of 2.7% among films, against a bar of 2% and 22% for predicting no change", "least_change_taken_as_resolved": "4%"}, "mean coordination number": {"bar": "missed, with an error in a change of 13% (15% among films), against a bar of 10% and 69% for predicting no change", "least_change_taken_as_resolved": "17%"}}}, "atoms_in_the_cell": {"Al": 32, "O": 62, "Si": 7}, "density_g_per_cm3": 3.155, "youngs_modulus_gpa": 147.032, "mean_coordination": 4.692, "mean_bond_length_angstrom": 1.799, "formation_energy_ev_per_atom": -3.157, "static_dielectric_constant": 8.29, "refractive_index": 1.662, "tauc_gap_ev": 5.849, "bulk_modulus_gpa": 107.447, "shear_modulus_gpa": 57.799, "electronic_dielectric_constant": 2.725, "hse06_gap_between_levels_at_gamma_ev": 5.75, "failures": [], "structure_from_the_learned_potential": {"cubic_cell_side_angstrom": 10.458, "positions_angstrom": {"Al": [[1.448, 10.062, 2.517], [7.624, 10.062, 7.046], [1.212, 7.889, 5.055], [7.037, 7.721, 5.377], [5.272, 8.557, 8.612], [8.857, 3.173, 0.682], [0.426, 5.576, 9.271], [3.356, 6.043, 8.661], [9.869, 0.108, 4.599], [7.043, 2.675, 3.117], [1.457, 3.775, 1.239], [0.393, 6.832, 1.944], [3.745, 2.815, 6.087], [6.239, 2.097, 0.229], [10.164, 2.279, 2.922], [10.098, 3.109, 6.062], [4.369, 3.624, 2.195], [6.908, 2.569, 6.167], [6.619, 5.323, 4.508], [2.563, 0.126, 5.487], [5.281, 10.218, 5.747], [8.694, 0.53, 9.837], [1.693, 5.278, 6.356], [0.005, 8.54, 10.275], [0.499, 2.599, 9.107], [9.821, 6.085, 4.508], [2.977, 8.729, 0.347], [4.083, 7.418, 5.968], [2.511, 10.256, 8.747], [0.021, 10.166, 7.707], [9.326, 7.366, 7.397], [8.316, 4.323, 8.294]], "O": [[6.833, 1.002, 3.407], [7.918, 1.618, 0.518], [8.631, 3.076, 2.568], [1.226, 4.127, 9.942], [1.744, 10.274, 7.178], [0.198, 4.727, 5.401], [1.76, 5.563, 1.697], [4.279, 5.291, 1.851], [6.26, 9.133, 4.519], [10.309, 0.828, 9.111], [1.326, 3.145, 3.078], [6.782, 5.137, 7.917], [6.764, 9.413, 1.865], [5.372, 3.138, 6.953], [0.697, 8.633, 1.612], [2.425, 1.454, 9.446], [6.656, 3.539, 4.657], [5.576, 6.622, 5.273], [3.26, 7.884, 1.931], [0.018, 0.557, 2.831], [9.829, 1.965, 4.725], [0.074, 2.648, 1.086], [3.208, 6.832, 10.258], [4.273, 4.619, 8.959], [4.825, 1.145, 0.17], [5.908, 2.961, 1.783], [7.609, 0.298, 8.59], [0.073, 6.761, 0.093], [2.667, 0.001, 1.149], [9.418, 5.769, 8.22], [2.069, 2.101, 5.435], [7.906, 8.218, 6.794], [7.955, 7.23, 1.286], [1.094, 9.613, 4.697], [1.586, 9.102, 9.712], [3.155, 4.394, 6.344], [9.273, 3.287, 9.371], [2.471, 6.808, 5.628], [8.636, 9.486, 3.905], [8.413, 3.297, 6.769], [3.054, 2.794, 1.2], [5.818, 9.349, 7.171], [0.668, 7.033, 3.675], [0.665, 3.032, 7.443], [9.472, 5.744, 2.633], [3.865, 3.076, 3.822], [4.309, 7.245, 7.753], [1.68, 5.949, 8.053], [6.42, 8.298, 9.885], [8.832, 9.373, 0.207], [4.102, 1.048, 5.996], [8.063, 6.294, 4.936], [8.11, 4.752, 0.558], [10.32, 7.245, 5.973], [6.799, 0.842, 5.997], [3.947, 9.43, 9.382], [6.431, 3.102, 9.306], [3.759, 9.12, 5.482], [9.393, 10.387, 6.378], [9.995, 8.605, 8.446], [2.64, 0.671, 3.54], [6.797, 5.379, 2.8]], "Si": [[2.443, 2.264, 3.867], [7.187, 9.916, 3.353], [3.207, 6.355, 1.396], [7.413, 8.576, 0.638], [8.015, 5.717, 1.818], [5.623, 4.087, 8.323], [3.277, 1.343, 0.39]]}}, "structure_relaxed_by_dft": {"cubic_cell_side_angstrom": 10.26, "positions_angstrom": {"Al": [[1.469, 9.92, 2.437], [7.474, 9.881, 6.929], [1.595, 7.813, 4.934], [7.007, 7.768, 4.906], [4.997, 7.994, 8.54], [8.844, 3.275, 0.65], [0.106, 5.358, 9.069], [2.959, 5.467, 8.622], [9.562, 0.022, 4.4], [7.04, 2.938, 3.111], [1.66, 3.794, 1.144], [0.517, 6.707, 1.887], [3.035, 2.505, 6.961], [6.285, 2.218, 0.038], [10.13, 2.207, 2.826], [9.96, 2.909, 5.997], [4.513, 3.734, 1.976], [6.585, 2.387, 6.232], [6.606, 5.145, 4.95], [2.287, 0.172, 5.33], [4.877, 9.878, 5.787], [8.467, 0.379, 9.734], [1.615, 5.305, 6.345], [10.255, 8.324, 9.953], [0.628, 2.509, 9.056], [9.811, 6.051, 4.453], [2.745, 8.641, 0.256], [4.18, 7.211, 6.027], [2.644, 10.039, 8.192], [10.167, 10.017, 7.599], [9.071, 7.274, 7.061], [8.033, 4.215, 8.016]], "O": [[7.065, 1.187, 3.42], [7.937, 1.759, 0.36], [8.696, 3.113, 2.482], [1.548, 4.207, 9.629], [1.451, 9.975, 6.868], [0.223, 4.58, 5.407], [1.917, 5.499, 1.716], [4.503, 5.408, 1.693], [5.816, 9.157, 4.298], [9.99, 0.867, 8.993], [1.452, 3.08, 2.946], [6.47, 4.865, 7.066], [6.496, 9.518, 1.691], [4.964, 2.802, 7.076], [0.92, 8.466, 1.4], [2.486, 1.535, 8.997], [6.538, 3.364, 4.803], [5.575, 6.6, 5.052], [3.388, 7.924, 1.832], [10.158, 0.479, 2.568], [9.869, 1.844, 4.595], [0.294, 2.657, 0.833], [3.016, 6.728, 10.021], [4.367, 4.473, 9.166], [4.882, 1.283, 10.05], [5.979, 2.916, 1.63], [7.294, 0.178, 8.524], [10.206, 6.575, 0.119], [2.63, 0.18, 0.999], [8.921, 5.758, 7.944], [2.328, 2.156, 5.334], [7.648, 8.176, 6.495], [7.371, 7.141, 1.768], [0.971, 9.465, 4.381], [1.48, 9.082, 9.291], [2.857, 4.26, 7.064], [9.402, 3.688, 9.149], [2.638, 6.455, 5.486], [8.2, 9.102, 3.879], [8.287, 2.95, 6.736], [3.2, 2.839, 1.02], [5.241, 8.599, 6.889], [0.889, 6.942, 3.589], [0.854, 2.571, 7.29], [9.363, 5.762, 2.637], [4.01, 3.194, 3.548], [4.113, 6.646, 7.737], [1.308, 6.012, 7.939], [6.269, 7.874, 9.727], [8.615, 9.043, 0.317], [3.63, 0.637, 6.703], [8.075, 6.223, 4.95], [7.945, 4.792, 0.63], [0.084, 7.213, 5.84], [6.333, 0.672, 6.059], [3.876, 9.193, 9.165], [6.655, 3.354, 8.948], [3.285, 8.831, 5.249], [9.094, 0.04, 6.224], [9.566, 8.479, 8.256], [2.684, 0.717, 3.491], [6.856, 4.904, 3.084]], "Si": [[2.68, 2.357, 3.766], [6.86, 9.898, 3.236], [3.32, 6.388, 1.341], [7.126, 8.348, 0.726], [7.836, 5.612, 1.996], [5.412, 4.052, 8.061], [3.355, 1.408, 0.18]]}}, "run_times": ["melt and quench on the learned potential PET-MAD-S 1.6, 6 runs (101 atoms): 2,700 to 3,076 s each on 4 vCPUs (Intel Xeon).", "r²SCAN+rVV10 relaxation in VASP, 6 runs (101 atoms): 212 to 840 s each on 16 vCPUs (AMD EPYC, Intel Xeon).", "r²SCAN response to a field in VASP, 4 runs (101 atoms): 374 to 779 s each on 16 vCPUs (AMD EPYC, Intel Xeon).", "r²SCAN+rVV10 force constants in VASP, 4 runs (101 atoms): 331 to 630 s each on 16 vCPUs (AMD EPYC, Intel Xeon).", "r²SCAN+rVV10 elastic constants in VASP, 6 runs (101 atoms): 494 to 608 s each on 16 vCPUs (AMD EPYC, Intel Xeon).", "HSE06 levels in VASP, 4 runs (101 atoms): 82 to 126 s each on 16 vCPUs (AMD EPYC, Intel Xeon).", "r²SCAN optical spectrum in VASP, 4 runs (101 atoms): 246 to 565 s each on 16 vCPUs (AMD EPYC, Intel Xeon)."]}